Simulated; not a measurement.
{"formula": "Ti5Ge3", "space_group": "P6_3/mcm", "property": "vacancy", "of": {"defect": "Ti vacancy", "charge": 0}, "method": {"name": "r²SCAN supercell, relaxed in a fixed cell", "program": "dft", "known_error": "In 25 pure metals the vacancy's energy was 0.3 eV from the measured one on average and up to 1.1 eV off; no alloy or metallic compound was checked, and of magnetic compounds only two oxides, whose O vacancies were 0.3 and 0.9 eV too high."}, "notes": ["An element's sites are numbered in the order in which the structure lists them."], "structure": {"cell": {"a": 7.549, "c": 5.194}, "sites": [["Ti", "4d", "1/3", "2/3", 0], ["Ti", "6g", 0.251, 0, 0.25], ["Ge", "6g", 0.6108, 0, 0.25]], "relaxed_in": "r²SCAN", "starting_structure": "a measured one from the Crystallography Open Database"}, "values": {"formation_energy_with_its_atom_put_in_its_element_eV": null, "element_as": null, "change_of_net_moment_muB": null}, "ground_state": {"method": "r²SCAN", "program": "dft", "energy_above_hull_meV_per_atom": 0, "magnetic_order": "none"}, "notes_on_the_results": {"notes": ["Its energy isn't settled. It changes the moments of atoms over 5.1 Å away by up to 0.5 μB, so either its own holes or electrons have settled far from it, or the whole supercell has turned magnetic. In a supercell of 96 atoms that repeats every 10.4 Å, the calculation gave 2.34 eV for the vacancy on Ti1, against ω-Ti (space group P6/mmm, lower in r²SCAN than its usual form). The cell's net moment changed by 1.30 μB. A lone vacancy's energy in this crystal may be very different, so nothing here counts as a value. A learned potential (PET-OMat) gave DFT its first guess."]}, "run_times": {"this_property": ["The learned potential PET-OMat, relaxations of a supercell with a vacancy (95 atoms, 2 defect positions): 35 s on 16 vCPUs (AMD EPYC).", "r²SCAN relaxation in a fixed cell, 4 runs (12 k-points, 4 steps): from 3.8 min (96 atoms) to 13 min (95 atoms, spin-polarised) on 16 vCPUs (AMD EPYC), summing to 35 min.", "r²SCAN single point, 9 runs: from 23 s (16 atoms, 900 k-points) to 19 min (95 atoms, 12 k-points, spin-polarised) on 16 vCPUs, summing to 91 min.", "r²SCAN single point (16 atoms, 72 k-points): 18 s on 4 vCPUs (Intel Xeon).", "r²SCAN single point (95 atoms, 150 k-points, spin-polarised): 33 min on 32 vCPUs (AMD EPYC).", "Together these used 52 vCPU-hours.", "Its runs, timed or not, include those on the perfect crystal, but not any shared ones behind its element's energy."]}}